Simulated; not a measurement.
{"formula": "Co3Si", "space_group": "Pnma", "property": "relaxed structure and formation energy", "method": {"name": "r²SCAN", "program": "dft", "known_error": "On magnetic metals in our tests, it missed measured formation enthalpies by 0.08 eV per atom and volumes by 2% on average. Its competing phases and elements may have used any of our builds. Put on one zero, their energies agreed within 0.13 meV per atom in nine of ten, but about one magnetic run in fifty ended in another state."}, "notes": ["The hull is built from a list of measured and predicted phases of these elements, in the same method. Most of those were relaxed by a learned potential and then loosely by DFT, which in a few left the potential's cell as it was.", "In our tests the cohesive energies of 22 transition metals missed by 0.4 eV per atom on average, and a compound carries its elements' errors in proportion.", "The states at the Fermi level are averaged over about 0.1 eV.", "A label such as Co1 counts that element's sites, in the structure's order.", "The formation energy is relative to ferromagnetic fcc Co (lower in r²SCAN than its usual form) and diamond Si.", "r²SCAN puts the magnetic metals Cr, Fe and Co too low in energy beside many of their compounds, so one that has been made can seem unstable, most of all where that element is among its competing phases. In our tests, the formation energies of CoSb, Co₂P, Zr₂Co, HfCo₂, FeGe, FeSi and Cr₃Si lay about 0.1 to 0.2 eV per atom above measured ones, but those of Pt's alloys with Cr or Fe (CrPt₃, FePt, FePt₃ and Fe₃Pt) lay about as far below.", "r²SCAN can give a metal moments that are too large, or that the real one lacks, and can choose the wrong order."], "caution": "Some of these results are doubtful; see the notes after them.", "structure": {"cell": {"a": 4.702, "b": 7.616, "c": 4.732}, "sites": [["Co", "4c", 0.0137, 0.25, 0.0507], ["Co", "8d", 0.2091, 0.5092, 0.2925], ["Si", "4c", 0.0324, 0.25, 0.5432]], "relaxed_in": "r²SCAN", "before_relaxation": {"source": "a calculated one from the Alexandria database", "space_group": "Pnma", "cell": {"a": 4.821, "b": 7.454, "c": 4.809}, "sites": [["Co", "4c", 0.0172, 0.25, 0.0405], ["Co", "8d", 0.1985, 0.5095, 0.2989], ["Si", "4c", 0.0383, 0.25, 0.5339]]}}, "values": {"formation_energy_eV_per_atom": -0.145, "energy_above_hull_meV_per_atom": 96, "cohesive_energy_eV_per_atom": 4.86, "band_gap_eV": 0.0, "states_at_fermi_level_per_eV_per_atom": 0.6, "unenhanced_sommerfeld_coefficient_mJ_per_K2_per_mol_of_atoms": 1.43, "density_g_per_cm3": 8.03, "volume_Å3_per_atom": 10.59, "magnetic_order": "ferrimagnetic", "kind_of_order_is_decided_in_this_method": true, "net_moment_μB_per_formula_unit": 0.43, "dimensions_of_bonding": 3, "is_polar": false, "nearest_neighbours_Å": {"Co–Si": 2.29}, "neighbours": {"Co1": "4 Si at 2.31 to 2.48 Å and 8 Co at 2.46 to 2.66 Å", "Co2": "3 Si (1 at 2.29, 1 at 2.45 and 1 at 2.50 Å) and 9 Co at 2.39 to 2.78 Å", "Si": "10 Co at 2.29 to 2.50 Å"}, "shortest_distances_of_other_pairs_Å": {"Si–Si": 3.06}, "lowest_mixture_of_other_formulas": [{"formula": "CoSi", "space_group": "P2_13", "share_of_atoms": 0.5, "formation_energy_eV_per_atom": -0.479, "structure_is_from": "the Materials Project"}, {"formula": "Co", "share_of_atoms": 0.5}], "energy_above_that_mixture_meV_per_atom": 95}, "measured": ["Measured on Co3Si (phase not stated): band gap 0 eV (metallic, no gap)."], "notes_on_the_results": {"notes": ["DFT reaches this structure both by itself and after a learned potential has taken the relaxation's first steps. No distortion of lower symmetry was looked for, except any that an order of spins or orbitals brings, so the crystal may be unstable against one.", "The crystal lies 96 meV per atom above another structure of this formula, one built by analogy with a form of Fe₃Si, in space group Fm-3m. That structure has a formation energy of −0.240 eV per atom and 10.7 Å³ per atom, and is listed with 4 atoms in its primitive cell. On its own mesh of k-points, that structure's gap is zero in r²SCAN.", "In its magnetic order, a distortion shifts atoms by up to 0.02 Å, which is averaged out in the structure that is given."]}, "run_times": {"relaxation_and_ground_state": ["The learned potential PET-OMat, first guess at the structure, which DFT may not use (16 atoms): 7 s on 4 vCPUs (AMD EPYC).", "r²SCAN single point, 3 runs (16 atoms): from 32 s to 35 s (both of those: 75 k-points, spin-polarised) on 4 vCPUs (Intel Xeon), summing to 1.7 min.", "r²SCAN single point, 12 runs (16 atoms, spin-polarised): from 9 s (192 k-points, light settings) to 76 s (512 k-points) on 16 vCPUs, summing to 6.0 min.", "r²SCAN relaxation, 5 runs (16 atoms, spin-polarised): from 9 s (90 k-points, 7 steps) to 2.0 min (216 k-points, 10 steps) on 16 vCPUs, summing to 5.8 min.", "r²SCAN single point (16 atoms, 192 k-points, spin-polarised, light settings): 61 s on 16 vCPUs (Intel Xeon).", "r²SCAN single point with band energies (16 atoms, 512 k-points, bands at 372 k-points, spin-polarised): 41 s on 16 vCPUs (AMD EPYC).", "Together these used 3.7 vCPU-hours."]}}